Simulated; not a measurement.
{"formula": "RhPdAgSn", "space_group": "F-43m", "property": "relaxed structure and formation energy", "method": {"name": "r²SCAN", "program": "dft", "known_error": "On alloys and other crystals with few anions or none in our tests, it missed measured formation enthalpies by 0.05 eV per atom and volumes by 1.5% on average. Its competing phases and elements may have used any of our builds. Put on one zero, their energies agreed within 0.13 meV per atom in nine of ten, but about one magnetic run in fifty ended in another state."}, "notes": ["A learned potential took the relaxation's first steps, and DFT finished it. No distortion of lower symmetry was looked for, except any that an order of spins or orbitals brings, so the crystal may be unstable against one.", "The values with spin–orbit coupling rest on a further run, with no atom moved. All the others leave it out.", "The hull is built from a list of measured and predicted phases of these elements, in the same method. Most of those were relaxed by a learned potential and then loosely by DFT, which in a few left the potential's cell as it was.", "In our tests the cohesive energies of 22 transition metals missed by 0.4 eV per atom on average, and a compound carries its elements' errors in proportion.", "The states at the Fermi level are averaged over about 0.1 eV.", "The formation energy is relative to fcc Rh, fcc Pd (ferromagnetic in r²SCAN, unlike the real metal; the moments lower that metal by about 10 meV per Pd atom), fcc Ag and grey Sn.", "Our list of phases has no other structure of this formula, so none was compared.", "r²SCAN puts grey tin, the reference for Sn, about 0.1 eV per atom too far below white tin, the metal (against the real difference in Mehl et al., arXiv:2010.07168). So a metal's formation energy can be about 0.1 eV too high for each Sn atom, as our fit to measured intermetallics also finds, with a wide scatter. That changes its energy above the hull only where elemental Sn is a competing phase."], "values": {"formation_energy_eV_per_atom": -0.302, "energy_above_hull_meV_per_atom": 45, "cohesive_energy_eV_per_atom": 4.22, "band_gap_eV": 0.0, "states_at_fermi_level_per_eV_per_atom": 0.57, "unenhanced_sommerfeld_coefficient_mJ_per_K2_per_mol_of_atoms": 1.34, "density_g_per_cm3": 11.12, "volume_Å3_per_atom": 16.27, "magnetic_order": "none", "formation_energy_with_spin_orbit_eV_per_atom": -0.299, "band_gap_with_spin_orbit_eV": 0.0, "states_at_fermi_level_with_spin_orbit_per_eV_per_atom": 0.57, "dimensions_of_bonding": 3, "is_polar": false, "nearest_neighbours_Å": {"Pd–Ag": 2.76, "Rh–Ag": 2.76, "Rh–Sn": 2.76}, "neighbours": {"Rh": "4 Ag at 2.76 Å, 4 Sn at 2.76 Å and 6 Pd at 3.19 Å", "Pd": "4 Ag at 2.76 Å, 4 Sn at 2.76 Å and 6 Rh at 3.19 Å", "Ag": "4 Rh at 2.76 Å, 4 Pd at 2.76 Å and 6 Sn at 3.19 Å", "Sn": "4 Rh at 2.76 Å, 4 Pd at 2.76 Å and 6 Ag at 3.19 Å"}, "lowest_mixture_of_other_formulas": [{"formula": "RhPdSn", "space_group": "Pnma", "share_of_atoms": 0.75, "formation_energy_eV_per_atom": -0.463, "structure_is_from": "OQMD"}, {"formula": "Ag", "share_of_atoms": 0.25}], "energy_above_that_mixture_meV_per_atom": 45}, "structure": {"cell": {"a": 6.385}, "sites": [["Rh", "4a", 0, 0, 0], ["Pd", "4b", 0.5, 0.5, 0.5], ["Ag", "4c", 0.25, 0.25, 0.25], ["Sn", "4d", 0.75, 0.75, 0.75]], "relaxed_in": "r²SCAN", "before_relaxation": {"source": "a calculated one from the Alexandria database", "space_group": "F-43m", "cell": {"a": 6.449}, "sites": [["Rh", "4a", 0, 0, 0], ["Pd", "4b", 0.5, 0.5, 0.5], ["Ag", "4c", 0.25, 0.25, 0.25], ["Sn", "4d", 0.75, 0.75, 0.75]]}}, "notes_on_the_results": {"notes": ["No lower state came from starting with parallel or opposed spins. The first, coarse run had moments, which died in the relaxation."]}, "run_times": {"relaxation_and_ground_state": ["The learned potential PET-MAD, first guess at the structure, which DFT may not use (4 atoms): 14 s on 4 vCPUs (AMD EPYC).", "r²SCAN single point, 12 runs: from 5 s (4 atoms, 5×5×5 k-mesh, spin-polarised) to 21 s (8 atoms, 256 k-points, spin-polarised, light settings) on 4 vCPUs (AMD EPYC), summing to 2.6 min.", "r²SCAN relaxation, 3 runs (4 atoms): from 13 s (8×8×8 k-mesh, spin-polarised, 4 steps) to 17 s (15×15×15 k-mesh, 4 steps) on 4 vCPUs (AMD EPYC), summing to 44 s.", "r²SCAN single point with band energies (4 atoms, 9×9×9 k-mesh, bands at 132 k-points): 10 s on 4 vCPUs (AMD EPYC).", "r²SCAN single point with density of states (4 atoms, 13×13×13 k-mesh): 15 s on 4 vCPUs (AMD EPYC).", "r²SCAN+SOC single point with density of states (4 atoms, 13×13×13 k-mesh): 9 s on 16 vCPUs (AMD EPYC).", "Together these used 18 vCPU-minutes."]}}